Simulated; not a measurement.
{"formula": "Zn2AlCr3S8", "space_group": "R-3m", "property": "band gap and magnetic moments under pressure", "method": {"name": "r²SCAN, from cells of slightly less and more volume with the shape and atoms relaxed, at 0 K", "program": "dft", "known_error": "In our tests of r²SCAN on nine mostly stiff crystals without moments, the gap's dE/d ln V was on average 1.0 eV from the measured one and its dE/dP 7 meV per GPa, though a soft crystal's error per GPa can be many times that, and those tests say nothing of a magnet's slopes."}, "notes": ["The remaining notes are on the crystal's structure and ground state.", "r²SCAN can choose the wrong magnetic order, or give one to a crystal that really has none."], "caution": "The crystal's structure or ground state is in some doubt; see the notes after the results.", "values": {"gap_slope_with_pressure_meV_per_GPa": -22.7, "gap_slope_with_log_volume_eV": 2.16, "least_direct_gap_slope_with_log_volume_eV": 2.16, "log_moment_slope_with_log_volume": 0.37, "hydrostatic_bulk_modulus_GPa": 95.4}, "structure": {"cell": {"a": 7.076, "c": 17.315}, "sites": [["Zn", "6c", 0, 0, 0.3756], ["Al", "3a", 0, 0, 0], ["Cr", "9d", 0.5, 0, 0.5], ["S", "6c", 0, 0, 0.2407], ["S", "18h", 0.1538, 0.8462, 0.0863]], "relaxed_in": "r²SCAN", "starting_structure": "a guess, made by putting other elements into another crystal's structure, and relaxing or resizing it with learned potentials"}, "ground_state": {"method": "r²SCAN", "program": "dft", "energy_above_hull_meV_per_atom": 0, "band_gap_eV": 1.8, "magnetic_order": "antiferromagnetic"}, "notes_on_the_results": {"notes": ["With 2% less and more volume (steps of 0.02 in ln V), and the shape and atoms relaxed, in the same magnetic order, the pressure changes by +1.99 and −1.83 GPa, which is a bulk modulus of 95.4 GPa. Each 1% of volume changes a by 0.34% and c by 0.33%.", "The r²SCAN gap changes by −46 meV when squeezed and by +40 meV when stretched, so dE/d ln V is 2.16 eV and dE/dP is −22.7 meV per GPa.", "The gap stays direct, so the least direct gap has nearly the same slope.", "The integral of the spin density's size, which is 0.73 μB per atom, changes by −0.74% when squeezed and by +0.76% when stretched, so d ln m/d ln V is 0.37.", "The remaining notes are on the crystal's structure and ground state.", "Without a U, the gap in r²SCAN of a compound with moments on an open d shell can be several times too narrow."]}, "run_times": {"this_property": ["r²SCAN relaxation in a fixed cell, 5 runs (28 atoms, 108 k-points, spin-polarised): from 18 s (2 steps) to 30 s (4 steps) on 16 vCPUs (AMD EPYC), summing to 2.0 min.", "r²SCAN single point with band energies, 3 runs (28 atoms, 108 k-points, bands at 8 k-points, spin-polarised): 15 to 17 s each on 16 vCPUs (AMD EPYC), summing to 48 s.", "Together these used 45 vCPU-minutes."]}}